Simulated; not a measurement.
{"formula": "NbMoPd4", "space_group": "Pmmm", "property": "orbital make-up of the electronic states", "method": {"name": "r²SCAN, with Löwdin's projections of the states", "program": "our DFT code", "known_error": "In our tests on 61 crystals, our DFT code and VASP agreed within 0.05 eV on a centre and 1 point on a share nine times in ten, but another choice of orbitals often changes a share by 10 to 60% of itself, and typically moves a centre by 0.1 eV, or by 0.3 for an early metal's d and 0.7 for a metal's p."}, "notes": ["Our DFT code projects the states on free atoms' orbitals, made orthogonal by Löwdin's method, and our own script averages over energy, so counts and shares are approximate.", "A shell's centre is the mean energy of the middle 80% of its filled states, over all its element's atoms, and its marks are the means around their 10% and 90% points. Its count includes its share of the bonds, so a formally empty shell has one too.", "Energies are from the Fermi level, and states are counted down to −12 eV, or −17 for Nb 4d and Mo 4d. A shell may have gaps between its marks, so its centre is a mean and needn't be a level. Weight in a distant band can pull a mark far out, and the centre too.", "Densities of states are of both spins, and are converged to about 5%, except beside narrow peaks and in dips. Those at the Fermi level are averaged over about 0.1 eV, so beside a steep edge they take in its tail.", "The rest of the states lies in shells that aren't named, such as most elements' outer s, or in no orbital, as between the atoms. Most metals' empty p shells aren't projected on, so their neighbours' counts and shares take in part of that weight."], "values": {"filled_shells": {"Nb 4d": {"electrons_per_atom": 4.1, "centre_eV": -2.62, "lower_mark_eV": -5.3, "upper_mark_eV": -0.4}, "Mo 4d": {"electrons_per_atom": 5.1, "centre_eV": -2.63, "lower_mark_eV": -5.4, "upper_mark_eV": -0.5}, "Pd 4d": {"electrons_per_atom": 9.2, "centre_eV": -3.53, "lower_mark_eV": -5.3, "upper_mark_eV": -1.6}}, "states_at_the_fermi_level_per_eV_per_atom": 0.63, "mean_states_per_eV_per_atom_in_ranges_from_the_fermi_level": {"−1.5 to 0 eV": 0.79, "−0.3 to 0 eV": 0.62, "0 to 0.3 eV": 0.62, "0 to 1.5 eV": 0.74}, "shares_at_the_fermi_level_percent": {"Mo 4d": 32, "Pd 4d": 31, "Nb 4d": 23, "the rest": 15}, "states_at_the_fermi_level_per_eV_per_atom_of_its_element": {"Nb 4d": 0.87, "Mo 4d": 1.2, "Pd 4d": 0.29}}, "structure": {"cell": {"a": 2.778, "b": 3.943, "c": 8.312}, "sites": [["Nb", "1a", 0, 0, 0], ["Mo", "1h", 0.5, 0.5, 0.5], ["Pd", "2q", 0, 0, 0.337], ["Pd", "2t", 0.5, 0.5, 0.1688]], "relaxed_in": "r²SCAN", "starting_structure": "a calculated one from the Open Quantum Materials Database"}, "ground_state": {"method": "r²SCAN", "program": "our DFT code", "energy_above_hull_meV_per_atom": 68, "magnetic_order": "none"}, "notes_on_the_results": {"notes": ["Within 1.5 eV of the Fermi level the density of states, per eV and atom and averaged over about 0.1 eV, is highest (1.24) at −1.40 eV. Within 1.5 eV of the Fermi level it is lowest (0.53) at +0.55 eV."]}, "run_times": {"this_property": ["Our DFT code, r²SCAN single point with density of states (6 atoms, 585 k-points, 3,264-point k-mesh for the density of states): 27 s on 16 vCPUs (Intel Xeon)."]}}